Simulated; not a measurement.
{"formula": "Sr2Pt6SnSi", "space_group": "C2/m", "property": "optical response and colour of a metal", "method": {"name": "r²SCAN", "program": "dft", "known_error": "In our tests on 21 metals, its reflectance near 633 nm missed the measured one by 4 percentage points in the median, but by 19 to 28 in copper, TiN and AuAl₂, and in an earlier test by 38 in VN."}, "notes": ["The spectrum is that of independent particles, without local fields or spin–orbit coupling. The free electrons' damping isn't calculated, but taken as 0.1 eV. The transitions between bands are smeared by 0.1 eV, and their lifetimes, which would smooth peaks and dips, are left out.", "A reflectance is a flat surface's at normal incidence, and the colour is that of its mirror reflection in daylight. They and ε are means over polarisations. The film is free-standing and has that mean ε, and the sunlight is AM1.5G. The sphere is far smaller than the wavelength, and a value for a range is a mean over photon energy.", "The lowest plasmon is taken as the first energy at which ε₁ rises through zero with an ε₂ under 2, or under 5 if that zero is sharp. The strongest peak of energy loss can lie far higher. Over 8 eV ε₁ often grazes zero, so the plasmon can be many eV wide, and another zero could have counted. Its energy hasn't been tested against measurement."], "structure": {"cell": {"a": 12.008, "b": 5.597, "c": 8.379, "beta": 129.94}, "sites": [["Sr", "4i", 0.2525, 0, 0.7995], ["Pt", "4i", 0.2545, 0, 0.3801], ["Pt", "8j", 0.0245, 0.2499, 0.2907], ["Sn", "2a", 0, 0, 0], ["Si", "2d", 0, 0.5, 0.5]], "relaxed_in": "r²SCAN", "starting_structure": "a calculated one from the Alexandria database"}, "values": {"unscreened_plasma_energy_of_free_electrons_eV": 3.45, "least_unscreened_plasma_energy_over_polarisations_eV": 3.01, "polarisation_of_plasmon_and_onset": "in the direction in which the crystal conducts best", "lowest_plasmon_eV": 11.77, "interband_onset_eV": null, "reflectance_percent": {"450 nm": 53, "550 nm": 52, "633 nm": 54, "650 nm": 54}, "permittivity_at_633_nm": {"ε1": -0.97, "ε2": 19}, "interband_ε2": {"0.5 eV": 45, "0.75 eV": 40, "1 eV": 33, "1.25 eV": 25, "1.5 eV": 21, "2 eV": 18, "3 eV": 13, "5 eV": 4.5}, "plasmonic_quality_−ε1/ε2_at_633_nm": 0.05, "colour_CIELAB": {"L*": 78, "a*": 1, "b*": 0, "C*": 1}, "sunlight_absorbed_by_an_opaque_piece_percent": 44, "daylight_through_a_10_nm_film_percent": 25, "width_of_hyperbolic_range_eV": 0.0, "absorption_of_a_small_sphere_in_water_um2_per_um3": {"400 to 700 nm": 17, "700 to 1350 nm": 5.8}, "mean_interband_ε2_from_800_to_2500_nm": 32}, "ground_state": {"method": "r²SCAN", "program": "dft", "energy_above_hull_meV_per_atom": 84, "magnetic_order": "none"}, "notes_on_the_results": {"notes": ["The free electrons' plasma energy is 3.45 eV (3.8 along b, 3.5 perpendicular to the bc plane and 3.0 along c). The plasmon is given for light polarised in the direction in which the crystal conducts best. That polarisation's ε₁ first rises through zero at 1.50 eV, but with an ε₂ of 19 that is too damped to count as a plasmon. The lowest zero that is sharp, or has little loss, is the plasmon at 11.77 eV.", "For light polarised in the direction in which the crystal conducts best, the ε₂ of the transitions between bands is already over 1 at 0.3 eV, the lowest energy that is looked at, so no onset is given. A clear window, in which it stays under 1 just above the plasmon, is looked for only where the plasmon lies under 5 eV.", "At 633 nm, depending on the polarisation, the reflectance runs from 53 to 55%, a contrast of 2 points.", "The absorption of a small sphere of it in water has no strong, clear peak between 0.5 and 5 eV, but rises to 79 μm² per μm³ by 5 eV. The sphere's plasmon needs ε₁ near −3.5 and a small ε₂.", "From 5.20 eV to 6.00 eV, ε₁ is negative for one polarisation and positive for another, and that is the widest of several such stretches. But to count as hyperbolic it has to be larger in size than ε₂ in both, and no such range is 0.05 eV wide. Within that stretch it comes nearest at 5.52 eV, where ε is −0.31 + 4.0i along b and 0.31 + 3.9i at 18° from a."]}, "run_times": {"this_property": ["r²SCAN single point with independent-particle optics (10 atoms, 300 k-points, 176 bands, k·p interpolation between the k-points): 57 s on 16 vCPUs (Intel Xeon)."]}}